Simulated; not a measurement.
{"formula": "K2Se", "space_group": "Fm-3m", "property": "the gap in a hybrid made for molecules, with unscreened exchange at long range", "method": {"name": "a long-range corrected hybrid, starting from the crystal as relaxed in r²SCAN+rVV10", "program": "dft", "settings": {"hybrid": "LC-wPBE"}, "run_in": "LC-ωPBE", "as_run": ["The DFT code calculated the crystal as relaxed in r²SCAN+rVV10, with no atom moved, in LC-ωPBE, which has no exact exchange at short range and 100% at long range, on PBE."], "in_general": "CAM-B3LYP (Yanai et al., 2004) and LC-ωPBE (Vydrov and Scuseria, 2006) lack a crystal's screening. Spin–orbit coupling and zero-point motion are left out. Allowing for those, in our tests CAM-B3LYP's gaps were 1 to 3 eV too wide in semiconductors and main-group oxides, and LC-ωPBE's 4 to 5, reaching 5 and 7 with partly filled d shells. CAM-B3LYP was within about 1 eV in alkali halides and alkaline-earth fluorides. The DFT code gives the levels and the moments. Our own scripts find the band edges, taking levels between the k-mesh's points from a like hybrid of shorter range."}, "notes": ["The DFT code calculated the crystal as relaxed in r²SCAN+rVV10, with no atom moved, in LC-ωPBE, which has no exact exchange at short range and 100% at long range, on PBE."], "values": {"band_gap_by_LC-ωPBE_in_eV": 7.73}, "structure": {"cell": {"a": 7.628}, "sites": [["K", "8c", 0.25, 0.25, 0.25], ["Se", "4a", 0, 0, 0]], "relaxed_in": "r²SCAN+rVV10", "starting_structure": "a measured one from the Crystallography Open Database"}, "notes_on_the_results": {"notes": ["Band gap (LC-ωPBE): 7.73 eV, indirect, from a point near k = (1, 0.2, 0.2) to Γ. The least direct gap is 7.83 eV, at Γ. r²SCAN+rVV10's own gap is 2.49 eV, from X to Γ, and its least direct gap is 2.64 eV. Here k is in the reciprocal axes of the conventional cell."]}, "run_times": {"this_calculation": ["LC-ωPBE single point (3 atoms, 5×5×5 k-mesh): 4 s on 16 vCPUs (AMD EPYC).", "The DFT code, double-range-separated hybrid single point with band energies (3 atoms, 5×5×5 k-mesh, bands at 4 k-points): 15 s on 16 vCPUs (Intel Xeon).", "Together these used 5.1 vCPU-minutes."]}}